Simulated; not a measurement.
{"material": "Al₃Sc(111) on Al₂O₃(11−20) (corundum structure)", "family": "metal films on oxides and halides", "design": {"metal": "Al3Sc(111)", "substrate": "Al2O3(11-20)"}, "interface": "Al₃Sc(111) on Al₂O₃(11−20) (corundum structure)", "metal_structure": "L1₂", "model": "A clean film on a clean face, at 0 K. It is strained to a common cell with at least six of its atoms to a layer, and never to a smaller one or a multiple of that, even where the two lattices match, so it usually meets the face at many different sites. The work of adhesion is the work to part them, or twice the metal's surface energy if that is less. The contact angle follows from it by the Young–Dupré equation.", "method": "r²SCAN+rVV10 with PAW at 450 eV, in the DFT code. The learned potential PET-MAD searched for the face's reconstruction and the film's placing, and DFT relaxed the lowest that it found, with the ceramic's lower half held and the film's outer layers rigid. There is no dipole correction. Each material's crystal and surface energy, and an insulator's band edges, were calculated once beforehand, and aren't among this design's timed runs.", "check_against_measurements": {"summary": "The work of adhesion was compared with published wetting, mostly read at second hand (Harding 1970, Ogino 1973, Li 1992, Gladkikh 2015, and others). Nearly all is of liquid drops, whose works were divided by 0.78, the median ratio of the liquids' measured tensions to the calculated surface energies. On 46 pairs, changes were 0.73 J/m² off, against 0.84 for predicting none, but changes of substrate alone were no better than predicting none, and Fe, Co and Ni on silica came out about 1 J/m² too low. So the least change is supported only for a change of metal. A single contact angle, fitted to all pairs, does better, at 0.60. Pairs that reacted in the laboratory were left out, though some are allowed here, such as Ti on MgO. The angle was not scored, and the height and the barrier are unchecked. Three pairs that were found later, on Y₂O₃ and BaTiO₃, were missed by 0.4 to 0.6 J/m², and leave those figures nearly as they are. Only 16 of the listed crystals were compared, so the rest are unchecked, as are films of Sb, Bi and compounds.", "properties": {"work of adhesion": {"bar": "missed, with an error in a change of 0.73 J/m² where at most 0.45 was allowed, and 73% of signs right where 80% were needed", "least_change_taken_as_resolved": "0.8 J/m²"}}, "failed": {"a work of adhesion's change between two substrates": "an error in a change of 0.68 J/m², against a bar of 0.45 and 0.60 for predicting no change"}}, "warnings": ["The film is perfectly ordered, and none of its elements is let gather at a face. Its contact angle is only formal."], "work_of_adhesion_J_per_m2": 1.25, "work_to_part_J_per_m2": 1.25, "work_to_part_before_sides_relax_J_per_m2": 2.07, "work_to_part_by_PET_MAD_J_per_m2": 0.99, "given_back_as_sides_relax_J_per_m2": {"film": 0.18, "ceramic": 0.64}, "contact_angle_degrees": 100, "metal_surface_energy_J_per_m2": 1.5, "ceramic_surface_energy_mean_of_both_faces_J_per_m2": 2.51, "first_layer_above_highest_ceramic_atom_angstrom": 1.7, "first_layer_to_nearest_ceramic_atom": {"Al–O": {"least_angstrom": 1.86, "mean_angstrom": 2.36, "film_atoms": 15, "film_atoms_near_the_least": 8, "near_means_within_angstrom": 0.35}, "Al–Al": {"least_angstrom": 2.77, "mean_angstrom": 2.98, "film_atoms": 15, "film_atoms_near_the_least": 14, "near_means_within_angstrom": 0.35}, "Sc–O": {"least_angstrom": 1.99, "mean_angstrom": 2.33, "film_atoms": 5, "film_atoms_near_the_least": 2, "near_means_within_angstrom": 0.35}, "Sc–Al": {"least_angstrom": 3.11, "mean_angstrom": 3.16, "film_atoms": 5, "film_atoms_near_the_least": 5, "near_means_within_angstrom": 0.35}}, "in_the_top_angstrom_of_a_cell_of_the_bare_face": "3 O and 4 Al", "area_angstrom2": 142.3, "film_principal_strains": [0.0535, -0.0625], "angle_as_laid_between_film_shortest_in_plane_bond_and_face_shortest_repeat_degrees": 27.2, "k_mesh": [3, 2, 1], "electron_barrier_with_HSE06_edges_eV": 2.87, "ceramic_HSE06_gap_on_its_mesh_eV": 8.16, "barrier_range_over_the_middle_atoms_eV": 0.36, "barrier_definition": "The bulk's HSE06 conduction edge, lined up on the electrostatic potential at the slab's middle atoms, less the slab's r²SCAN+rVV10 Fermi level. The range is the span of those atoms' line-ups. That span is between single sites of a thin, relaxed slab, and isn't the mean's error. In 173 test designs the innermost atoms alone moved the mean by at most about 0.25 eV.", "bulk_HSE06_and_r2SCAN_edges_seconds_on_16_CPUs": 27, "crystals": ["Al₃Sc is indexed in Pm-3m, with a = 4.079 Å, as DFT relaxed it. It started from the Materials Project's entry mp-2121, which PET-MAD relaxed first."], "structure_relaxed_by_PET_MAD": {"cell_angstrom": [[-1.041, -10.188, 0.0], [13.451, -5.094, 0.0], [0.0, 0.0, 28.875]], "elements": ["O", "O", "O", "O", "O", "O", "O", "O", "O", "O", "O", "O", "Al", "Al", "Al", "Al", "Al", "Al", "Al", "Al", "Al", "Al", "Al", "Al", "Al", "Al", "Al", "Al", "O", "O", "O", "O", "O", "O", "O", "O", "O", "O", "O", "O", "O", "O", "O", "O", "O", "O", "O", "O", "O", "O", "O", "O", "Al", "Al", "Al", "Al", "Al", "Al", "Al", "Al", "Al", "Al", "Al", "Al", "Al", "Al", "Al", "Al", "O", "O", "O", "O", "O", "O", "O", "O", "O", "O", "O", "O", "O", "O", "O", "O", "O", "O", "O", "O", "O", "O", "O", "O", "Al", "Al", "Al", "Al", "Al", "Al", "Al", "Al", "Al", "Al", "Al", "Al", "Al", "Al", "Al", "Al", "O", "O", "O", "O", "O", "O", "O", "O", "O", "O", "O", "O", "O", "O", "O", "O", "O", "O", "O", "O", "O", "O", "O", "O", "Al", "Al", "Al", "Al", "Al", "Al", "Al", "Al", "Al", "Al", "Al", "Al", "Al", "Al", "Al", "Al", "O", "O", "O", "O", "O", "O", "O", "O", "O", "O", "O", "O", "Al", "Al", "Al", "Al", "Al", "Al", "Al", "Al", "Al", "Al", "Al", "Al", "Al", "Al", "Al", "Sc", "Sc", "Sc", "Sc", "Sc", "Al", "Al", "Al", "Al", "Al", "Al", "Al", "Al", "Al", "Al", "Al", "Al", "Al", "Al", "Al", "Sc", "Sc", "Sc", "Sc", "Sc", "Al", "Al", "Al", "Al", "Al", "Al", "Al", "Al", "Al", "Al", "Al", "Al", "Al", "Al", "Al", "Sc", "Sc", "Sc", "Sc", "Sc", "Al", "Al", "Al", "Al", "Al", "Al", "Al", "Al", "Al", "Al", "Al", "Al", "Al", "Al", "Al", "Sc", "Sc", "Sc", "Sc", "Sc"], "positions_angstrom": [[4.196, -10.191, 5.5], [4.717, -5.097, 5.5], [11.182, -10.191, 5.5], [11.703, -5.097, 5.5], [1.941, -8.379, 5.752], [2.462, -3.286, 5.752], [8.927, -8.379, 5.752], [8.407, -13.473, 5.752], [-0.011, -6.903, 5.753], [0.51, -1.809, 5.753], [6.975, -6.903, 5.753], [6.454, -11.997, 5.753], [3.552, -8.861, 6.387], [4.073, -3.767, 6.387], [10.538, -8.861, 6.387], [10.018, -13.955, 6.387], [5.362, -6.426, 6.388], [4.842, -11.52, 6.388], [12.348, -6.426, 6.388], [11.828, -11.52, 6.388], [1.727, -6.702, 6.476], [2.247, -1.608, 6.476], [8.713, -6.702, 6.476], [8.192, -11.796, 6.476], [0.204, -8.582, 6.475], [0.724, -3.488, 6.475], [7.189, -8.582, 6.475], [7.71, -3.488, 6.475], [5.427, -8.411, 7.044], [5.948, -3.317, 7.044], [12.413, -8.411, 7.044], [11.893, -13.505, 7.044], [3.487, -6.872, 7.046], [4.008, -1.778, 7.046], [10.473, -6.872, 7.046], [9.952, -11.966, 7.046], [0.705, -10.188, 7.277], [1.225, -5.094, 7.277], [7.691, -10.188, 7.277], [8.211, -5.094, 7.277], [0.965, -7.641, 7.971], [1.485, -2.548, 7.971], [7.95, -7.641, 7.971], [7.43, -12.735, 7.971], [5.715, -5.855, 8.097], [5.194, -10.949, 8.097], [12.701, -5.855, 8.097], [12.18, -10.949, 8.097], [3.201, -9.427, 8.097], [3.722, -4.333, 8.097], [10.187, -9.427, 8.097], [10.707, -4.333, 8.097], [0.392, -6.115, 8.82], [0.912, -1.021, 8.82], [7.378, -6.115, 8.82], [6.857, -11.209, 8.82], [1.538, -9.167, 8.821], [2.059, -4.073, 8.821], [8.524, -9.167, 8.821], [9.045, -4.073, 8.821], [5.006, -9.124, 8.76], [5.526, -4.03, 8.76], [11.991, -9.124, 8.76], [11.471, -14.218, 8.76], [3.91, -6.158, 8.76], [3.39, -11.252, 8.76], [10.896, -6.158, 8.76], [10.376, -11.252, 8.76], [-0.285, -9.407, 9.521], [0.235, -4.314, 9.521], [6.7, -9.407, 9.521], [7.221, -4.314, 9.521], [2.216, -5.874, 9.521], [1.696, -10.968, 9.521], [9.202, -5.874, 9.521], [8.682, -10.968, 9.521], [4.458, -7.641, 9.713], [4.979, -2.547, 9.713], [11.444, -7.641, 9.713], [10.924, -12.735, 9.713], [4.2, -10.184, 10.275], [4.713, -5.097, 10.267], [11.176, -10.193, 10.291], [11.704, -5.097, 10.289], [1.948, -8.437, 10.491], [2.46, -3.347, 10.487], [8.94, -8.43, 10.488], [8.428, -13.513, 10.473], [-0.022, -6.85, 10.503], [0.499, -1.76, 10.5], [6.97, -6.853, 10.469], [6.451, -11.932, 10.469], [3.641, -8.687, 11.168], [4.15, -3.594, 11.155], [10.625, -8.697, 11.197], [10.104, -13.787, 11.188], [5.288, -6.594, 11.144], [4.766, -11.691, 11.144], [12.255, -6.599, 11.194], [11.727, -11.688, 11.203], [1.77, -6.598, 11.195], [2.286, -1.504, 11.18], [8.769, -6.583, 11.182], [8.26, -11.676, 11.19], [0.154, -8.705, 11.197], [0.669, -3.62, 11.21], [7.156, -8.679, 11.174], [7.669, -3.579, 11.159], [5.466, -8.398, 11.868], [5.968, -3.298, 11.833], [12.432, -8.443, 11.922], [11.924, -13.523, 11.922], [3.466, -6.889, 11.898], [3.981, -1.764, 11.857], [10.448, -6.872, 11.91], [9.934, -11.968, 11.945], [0.728, -10.206, 12.152], [1.242, -5.125, 12.183], [7.705, -10.169, 12.134], [8.225, -5.074, 12.071], [0.972, -7.663, 12.704], [1.5, -2.577, 12.702], [7.944, -7.599, 12.686], [7.445, -12.69, 12.64], [5.689, -5.855, 12.853], [5.184, -10.949, 12.882], [12.677, -5.878, 12.912], [12.132, -10.989, 12.916], [3.272, -9.394, 12.904], [3.756, -4.342, 12.864], [10.176, -9.423, 12.922], [10.733, -4.318, 12.911], [0.371, -6.211, 13.672], [0.95, -1.12, 13.667], [7.391, -6.058, 13.615], [6.902, -11.214, 13.616], [1.533, -9.157, 13.648], [2.055, -4.069, 13.666], [8.467, -9.086, 13.644], [8.976, -3.992, 13.601], [5.064, -9.082, 13.49], [5.539, -3.968, 13.457], [11.966, -9.137, 13.591], [11.48, -14.243, 13.55], [3.962, -6.214, 13.502], [3.403, -11.276, 13.466], [10.848, -6.178, 13.567], [10.355, -11.258, 13.63], [-0.308, -9.55, 14.334], [0.183, -4.44, 14.34], [6.664, -9.404, 14.276], [7.17, -4.23, 14.123], [2.449, -5.806, 14.418], [1.869, -10.881, 14.344], [9.179, -5.762, 14.269], [8.642, -10.942, 14.394], [4.593, -7.632, 14.468], [4.92, -2.556, 14.311], [11.443, -7.629, 14.416], [10.921, -12.781, 14.517], [18.6, -15.611, 16.366], [15.291, -20.496, 16.222], [12.996, -15.192, 16.214], [23.313, -25.472, 16.428], [21.162, -20.679, 16.123], [15.791, -15.353, 16.153], [12.529, -20.333, 16.228], [23.853, -20.292, 16.492], [21.619, -15.395, 16.291], [18.278, -20.531, 16.302], [16.34, -23.341, 16.151], [14.115, -17.937, 16.246], [12.022, -12.536, 16.044], [21.902, -23.296, 16.345], [19.858, -18.237, 16.02], [16.94, -18.034, 16.268], [14.701, -12.736, 16.418], [11.326, -17.745, 16.247], [22.629, -17.888, 16.23], [19.142, -23.21, 16.166], [18.362, -18.888, 18.613], [16.057, -13.757, 18.679], [12.772, -18.772, 18.594], [23.931, -18.776, 18.657], [20.58, -23.942, 18.661], [15.556, -18.843, 18.664], [13.254, -13.71, 18.647], [23.422, -23.943, 18.655], [21.127, -18.9, 18.572], [18.85, -13.813, 18.601], [17.237, -16.319, 18.641], [13.88, -21.322, 18.658], [11.636, -16.237, 18.676], [22.837, -16.265, 18.621], [19.462, -21.43, 18.606], [16.646, -21.463, 18.575], [14.444, -16.242, 18.602], [12.164, -11.179, 18.738], [22.279, -21.44, 18.642], [20.05, -16.338, 18.637], [15.764, -17.159, 21.02], [13.49, -12.065, 21.02], [23.626, -22.253, 21.02], [21.353, -17.159, 21.02], [18.038, -22.253, 21.02], [18.558, -17.159, 21.02], [15.244, -22.252, 21.02], [12.97, -17.159, 21.02], [24.147, -17.159, 21.02], [20.832, -22.252, 21.02], [16.901, -19.706, 21.02], [14.627, -14.612, 21.02], [11.312, -19.706, 21.02], [22.49, -19.706, 21.02], [20.216, -14.612, 21.02], [17.422, -14.612, 21.02], [14.107, -19.706, 21.02], [11.833, -14.612, 21.02], [21.969, -24.8, 21.02], [19.695, -19.706, 21.02], [18.732, -15.461, 23.375], [15.417, -20.554, 23.375], [13.143, -15.461, 23.375], [23.279, -25.648, 23.375], [21.006, -20.554, 23.375], [15.938, -15.461, 23.375], [12.623, -20.555, 23.375], [23.8, -20.555, 23.375], [21.526, -15.461, 23.375], [18.211, -20.555, 23.375], [16.554, -23.102, 23.375], [14.28, -18.008, 23.375], [12.006, -12.914, 23.375], [22.143, -23.102, 23.375], [19.869, -18.008, 23.375], [17.074, -18.008, 23.375], [14.801, -12.914, 23.375], [11.486, -18.008, 23.375], [22.663, -18.008, 23.375], [19.348, -23.102, 23.375]]}, "structure_relaxed_by_DFT": {"cell_angstrom": [[-1.041, -10.188, 0.0], [13.451, -5.094, 0.0], [0.0, 0.0, 28.875]], "elements": ["O", "O", "O", "O", "O", "O", "O", "O", "O", "O", "O", "O", "Al", "Al", "Al", "Al", "Al", "Al", "Al", "Al", "Al", "Al", "Al", "Al", "Al", "Al", "Al", "Al", "O", "O", "O", "O", "O", "O", "O", "O", "O", "O", "O", "O", "O", "O", "O", "O", "O", "O", "O", "O", "O", "O", "O", "O", "Al", "Al", "Al", "Al", "Al", "Al", "Al", "Al", "Al", "Al", "Al", "Al", "Al", "Al", "Al", "Al", "O", "O", "O", "O", "O", "O", "O", "O", "O", "O", "O", "O", "O", "O", "O", "O", "O", "O", "O", "O", "O", "O", "O", "O", "Al", "Al", "Al", "Al", "Al", "Al", "Al", "Al", "Al", "Al", "Al", "Al", "Al", "Al", "Al", "Al", "O", "O", "O", "O", "O", "O", "O", "O", "O", "O", "O", "O", "O", "O", "O", "O", "O", "O", "O", "O", "O", "O", "O", "O", "Al", "Al", "Al", "Al", "Al", "Al", "Al", "Al", "Al", "Al", "Al", "Al", "Al", "Al", "Al", "Al", "O", "O", "O", "O", "O", "O", "O", "O", "O", "O", "O", "O", "Al", "Al", "Al", "Al", "Al", "Al", "Al", "Al", "Al", "Al", "Al", "Al", "Al", "Al", "Al", "Sc", "Sc", "Sc", "Sc", "Sc", "Al", "Al", "Al", "Al", "Al", "Al", "Al", "Al", "Al", "Al", "Al", "Al", "Al", "Al", "Al", "Sc", "Sc", "Sc", "Sc", "Sc", "Al", "Al", "Al", "Al", "Al", "Al", "Al", "Al", "Al", "Al", "Al", "Al", "Al", "Al", "Al", "Sc", "Sc", "Sc", "Sc", "Sc", "Al", "Al", "Al", "Al", "Al", "Al", "Al", "Al", "Al", "Al", "Al", "Al", "Al", "Al", "Al", "Sc", "Sc", "Sc", "Sc", "Sc"], "positions_angstrom": [[4.196, -10.191, 5.5], [4.717, -5.097, 5.5], [11.182, -10.191, 5.5], [11.703, -5.097, 5.5], [1.941, -8.379, 5.752], [2.462, -3.286, 5.752], [8.927, -8.379, 5.752], [8.407, -13.473, 5.752], [-0.011, -6.903, 5.753], [0.51, -1.809, 5.753], [6.975, -6.903, 5.753], [6.454, -11.997, 5.753], [3.552, -8.861, 6.387], [4.073, -3.767, 6.387], [10.538, -8.861, 6.387], [10.018, -13.955, 6.387], [5.362, -6.426, 6.388], [4.842, -11.52, 6.388], [12.348, -6.426, 6.388], [11.828, -11.52, 6.388], [1.727, -6.702, 6.476], [2.247, -1.608, 6.476], [8.713, -6.702, 6.476], [8.192, -11.796, 6.476], [0.204, -8.582, 6.475], [0.724, -3.488, 6.475], [7.189, -8.582, 6.475], [7.71, -3.488, 6.475], [5.427, -8.411, 7.044], [5.948, -3.317, 7.044], [12.413, -8.411, 7.044], [11.893, -13.505, 7.044], [3.487, -6.872, 7.046], [4.008, -1.778, 7.046], [10.473, -6.872, 7.046], [9.952, -11.966, 7.046], [0.705, -10.188, 7.277], [1.225, -5.094, 7.277], [7.691, -10.188, 7.277], [8.211, -5.094, 7.277], [0.965, -7.641, 7.971], [1.485, -2.548, 7.971], [7.95, -7.641, 7.971], [7.43, -12.735, 7.971], [5.715, -5.855, 8.097], [5.194, -10.949, 8.097], [12.701, -5.855, 8.097], [12.18, -10.949, 8.097], [3.201, -9.427, 8.097], [3.722, -4.333, 8.097], [10.187, -9.427, 8.097], [10.707, -4.333, 8.097], [0.392, -6.115, 8.82], [0.912, -1.021, 8.82], [7.378, -6.115, 8.82], [6.857, -11.209, 8.82], [1.538, -9.167, 8.821], [2.059, -4.073, 8.821], [8.524, -9.167, 8.821], [9.045, -4.073, 8.821], [5.006, -9.124, 8.76], [5.526, -4.03, 8.76], [11.991, -9.124, 8.76], [11.471, -14.218, 8.76], [3.91, -6.158, 8.76], [3.39, -11.252, 8.76], [10.896, -6.158, 8.76], [10.376, -11.252, 8.76], [-0.285, -9.407, 9.521], [0.235, -4.314, 9.521], [6.7, -9.407, 9.521], [7.221, -4.314, 9.521], [2.216, -5.874, 9.521], [1.696, -10.968, 9.521], [9.202, -5.874, 9.521], [8.682, -10.968, 9.521], [4.458, -7.641, 9.713], [4.979, -2.547, 9.713], [11.444, -7.641, 9.713], [10.924, -12.735, 9.713], [4.201, -10.183, 10.258], [4.713, -5.098, 10.252], [11.176, -10.193, 10.276], [11.704, -5.096, 10.27], [1.952, -8.433, 10.474], [2.464, -3.342, 10.467], [8.942, -8.428, 10.472], [8.431, -13.51, 10.457], [-0.027, -6.855, 10.482], [0.493, -1.769, 10.476], [6.964, -6.856, 10.456], [6.443, -11.938, 10.453], [3.641, -8.69, 11.179], [4.151, -3.598, 11.165], [10.619, -8.699, 11.201], [10.105, -13.787, 11.188], [5.281, -6.594, 11.154], [4.758, -11.689, 11.154], [12.253, -6.601, 11.19], [11.731, -11.69, 11.202], [1.77, -6.6, 11.203], [2.29, -1.508, 11.173], [8.762, -6.584, 11.185], [8.258, -11.679, 11.184], [0.156, -8.705, 11.201], [0.667, -3.619, 11.203], [7.151, -8.676, 11.186], [7.659, -3.575, 11.166], [5.461, -8.401, 11.872], [5.96, -3.302, 11.831], [12.428, -8.444, 11.906], [11.92, -13.519, 11.914], [3.465, -6.884, 11.894], [3.979, -1.76, 11.842], [10.442, -6.873, 11.894], [9.93, -11.966, 11.932], [0.708, -10.21, 12.115], [1.231, -5.123, 12.149], [7.709, -10.171, 12.107], [8.218, -5.071, 12.051], [0.969, -7.664, 12.677], [1.491, -2.585, 12.668], [7.95, -7.597, 12.664], [7.443, -12.682, 12.613], [5.69, -5.853, 12.831], [5.188, -10.945, 12.855], [12.666, -5.886, 12.87], [12.125, -10.991, 12.892], [3.258, -9.397, 12.872], [3.732, -4.346, 12.836], [10.177, -9.422, 12.908], [10.727, -4.311, 12.884], [0.343, -6.252, 13.701], [0.967, -1.11, 13.609], [7.387, -6.053, 13.598], [6.904, -11.187, 13.569], [1.521, -9.137, 13.67], [2.015, -4.097, 13.62], [8.481, -9.069, 13.657], [8.978, -3.974, 13.59], [5.042, -9.085, 13.51], [5.518, -3.97, 13.472], [11.978, -9.135, 13.572], [11.466, -14.254, 13.541], [3.964, -6.197, 13.512], [3.39, -11.263, 13.462], [10.849, -6.181, 13.548], [10.351, -11.262, 13.612], [-0.35, -9.59, 14.308], [0.189, -4.458, 14.316], [6.683, -9.372, 14.246], [7.175, -4.194, 14.104], [2.425, -5.809, 14.408], [1.823, -10.894, 14.279], [9.178, -5.742, 14.246], [8.634, -10.944, 14.376], [4.568, -7.629, 14.456], [4.888, -2.551, 14.276], [11.453, -7.626, 14.391], [10.912, -12.788, 14.51], [18.595, -15.623, 16.269], [15.344, -20.451, 16.182], [13.031, -15.195, 16.175], [23.335, -25.484, 16.36], [21.166, -20.756, 16.074], [15.818, -15.291, 16.083], [12.548, -20.3, 16.235], [23.874, -20.314, 16.453], [21.646, -15.43, 16.293], [18.276, -20.581, 16.217], [16.397, -23.275, 16.183], [14.136, -17.922, 16.203], [12.104, -12.507, 16.002], [21.922, -23.325, 16.302], [19.915, -18.27, 15.951], [16.984, -18.04, 16.233], [14.772, -12.684, 16.381], [11.329, -17.742, 16.226], [22.706, -17.913, 16.192], [19.194, -23.248, 16.129], [18.39, -18.892, 18.569], [16.095, -13.749, 18.618], [12.785, -18.749, 18.56], [23.954, -18.776, 18.618], [20.586, -23.957, 18.62], [15.578, -18.826, 18.611], [13.285, -13.696, 18.593], [23.421, -23.958, 18.601], [21.147, -18.917, 18.5], [18.861, -13.822, 18.549], [17.265, -16.306, 18.594], [13.91, -21.304, 18.621], [11.667, -16.227, 18.619], [22.871, -16.265, 18.583], [19.49, -21.429, 18.576], [16.689, -21.442, 18.497], [14.481, -16.229, 18.519], [12.19, -11.178, 18.661], [22.302, -21.448, 18.56], [20.072, -16.358, 18.521], [15.778, -17.15, 20.956], [13.504, -12.056, 20.956], [23.64, -22.244, 20.956], [21.366, -17.15, 20.956], [18.051, -22.244, 20.956], [18.572, -17.15, 20.956], [15.257, -22.244, 20.956], [12.983, -17.15, 20.956], [24.161, -17.15, 20.956], [20.846, -22.244, 20.956], [16.914, -19.697, 20.956], [14.641, -14.603, 20.956], [11.326, -19.697, 20.956], [22.503, -19.697, 20.956], [20.229, -14.603, 20.956], [17.435, -14.603, 20.956], [14.12, -19.697, 20.956], [11.846, -14.603, 20.956], [21.982, -24.791, 20.956], [19.709, -19.697, 20.956], [18.746, -15.452, 23.311], [15.43, -20.546, 23.311], [13.157, -15.452, 23.311], [23.293, -25.64, 23.311], [21.019, -20.546, 23.311], [15.951, -15.452, 23.311], [12.636, -20.546, 23.311], [23.814, -20.546, 23.311], [21.54, -15.452, 23.311], [18.225, -20.546, 23.311], [16.567, -23.093, 23.311], [14.294, -17.999, 23.311], [12.02, -12.905, 23.311], [22.156, -23.093, 23.311], [19.882, -17.999, 23.311], [17.088, -17.999, 23.311], [14.814, -12.905, 23.311], [11.499, -17.999, 23.311], [22.677, -17.999, 23.311], [19.362, -23.093, 23.311]]}, "run_times": ["search of a film's placings with PET-MAD (240 atoms): 155 s on 16 vCPUs (Intel Xeon).", "r²SCAN+rVV10 relaxation of a slab, 5 runs (80 to 240 atoms): 40 to 878 s each on 16 vCPUs (AMD EPYC, Intel Xeon).", "r²SCAN+rVV10 levels of a slab (240 atoms): 97 s on 16 vCPUs (AMD EPYC)."]}